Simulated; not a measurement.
{"film": "amorphous In–Zn oxide (In:Zn = 1:5)", "defect": "one added H", "method": "Plane-wave PAW DFT in VASP 6.6.1, with the potentials In_d, Ga_d_GW, Zn, O and H, at 450 eV, in a periodic amorphous cell of about 72 metal atoms, made self-consistent at the one k-point (¼, ¼, ¼). Each run begins with a rough one in PBEsol, which in a charged cell gives a BRMIX warning, as it starts from neutral atoms. Every run is a single point at a structure that r²SCAN relaxed in our DFT code, in a cell that a learned potential had quenched. A defect's structure is a minimum from a search about one site. It needn't be the lowest there, nor its charge the stable one. The cell has one defect for about 100 O, and a uniform background cancels any charge. Its O are matched to the perfect film's by the least movement, which also names any vacant site, and a distance from the defect is from the nearest of that site and its H. r²SCAN and LAK are meta-GGAs, and HSE06 is a screened hybrid. A quadrupole coupling, as NMR sees it, is C_Q = eQV_zz/h, where V_zz is the largest principal value in size of the electric field gradient at the nucleus, with the atoms at rest and no spin. η is that tensor's asymmetry, from 0 to 1, and near 1 the sign of C_Q means little. Q is 2.85783 for ²H, −25.58 for ¹⁷O, 772 for ¹¹⁵In, 107 for ⁷¹Ga and 122 for ⁶⁷Zn, in mb (Pyykkö, Mol. Phys. 116, 1328, 2018), the last good to 8%. The cores are frozen, so their polarisation is left out. The atoms described are any H, any hydroxyl's O, the nearest metal to any H on metal and, where electrons are trapped, the nearby metal or pair of metals whose spheres gain most s electrons in r²SCAN. Beside an H, those must also match the metals that hold the electrons in our DFT code. If that leaves no O or no metal, the most changed one is added, which is that within 4 Å whose 1s level the defect moves most, up or down. In, Ga and Zn count as bonded to O within 2.65, 2.35 and 2.5 Å, and to H within 2.45, 2.2 and 2.25, and H to O within 1.3.", "film's_making": "The film is modelled by 6 cubic, periodic and stoichiometric cells of 150 atoms, with no surface and no hydrogen of their own. A learned potential cooled each from a melt, at 30 K/ps from 1,900 to 700 K, at no pressure. Most compositions were cooled more slowly, but those like this one then tend to crystallise. 2 more of this film's cells were dropped for beginning to crystallise. r²SCAN relaxed the cells to zero pressure, though a cube keeps a shear stress of about 1 GPa, and aged them: it put a vacancy (neutral, and +2) or a proton at each O, or a hydride beside each metal atom, relaxed, undid that and relaxed again, and kept any form that was over 0.04 eV lower with no O–O or metal–metal bond. A wider search can still find lower ones. A sputtered or ALD film isn't made so, and its structure may differ.", "known_errors": "Against PySCF's r²SCAN with all electrons in 11 small molecules, the gradients at In, Ga and Zn were on average 10 to 12% too small with the usual potentials, and 2 to 4% with semicore ones, which free the next s and p shells. With either they were about 4% too small at O, and 3% too large at H. In four cells of amorphous InGaZnO₄, semicore potentials raised In's by 10%, Ga's by 9% and Zn's by 4%. No value here is corrected for that. In five defects' cells with the usual potentials, a cutoff of 600 eV or four k-points moved an element's in r²SCAN by under 1% on average. No larger cell was tried, and no second code has repeated a film.", "lab_check": "Against seven measured couplings of Zn, Ga and O in crystalline oxides and hydroxides, r²SCAN's median miss was 20%, which misses our bar of 15%, LAK's 20% and HSE06's 18%. r²SCAN's were 20 to 26% too small at three Ga, 43% at the one Zn, and up to 17% too large at three O. With semicore potentials, which we tried afterwards, its median miss was 18%. We found none at In or H, or in a film.", "series": "Quadrupole couplings: added H atoms in amorphous In–Zn oxide (In:Zn = 1:5)", "cell": {"name": "cell 5, site 98", "atoms_with_no_defect": "In12 Zn60 O78", "side_Å": 12.18, "film's_density_g/cm³": 5.92}, "charge": "−1", "hydrogen_is": "a hydroxyl", "atoms_within_4_Å_of_the_defect_or_described_below,_by_their_numbers_in_this_cell,_xyz_in_Å": "H 150: 0.00 0.00 0.00; O 120: -0.11 0.82 -0.54; O 125: 0.60 -1.15 1.26; Zn 52: -0.78 -2.30 0.54; Zn 65: 0.17 2.41 0.68; Zn 40: 2.49 0.13 0.55; Zn 20: -0.12 -0.12 2.74; O 78: 2.43 -0.62 -1.21; In 11: -1.96 1.59 -1.48; O 79: -0.37 -2.51 -1.51; In 3: 1.32 1.08 -2.47; O 138: 0.62 1.76 2.49; Zn 33: 1.61 -2.46 -1.31; O 143: -1.84 2.76 0.53; O 89: -2.07 0.16 2.75; O 98: -2.72 -2.10 0.44; O 91: -2.35 -0.16 -2.71; Zn 61: -3.20 -1.18 -1.22; O 101: -3.61 0.56 -0.22; Zn 15: 2.22 -2.21 1.97; Zn 47: -3.36 -0.59 1.47; O 147: -0.50 2.32 -2.87; In 1: -0.92 -1.59 -3.31; O 121: 3.22 1.98 0.68; Zn 68: -2.19 2.13 2.37; O 141: 0.76 -0.50 -3.78; O 93: 2.33 -3.21 0.38; Zn 26: 2.86 2.68 -1.11", "about_this_form": ["In r²SCAN this form's highest filled level lies over the conduction edge or within 0.3 eV of it, so in a larger cell the band may take its electrons.", "Its H is bonded as at charge +1, and metals nearby trap the two further electrons. Except in Ga-rich films with no In, such forms nearly always lie over their site's form at +1 in HSE06, even with the Fermi level at the conduction edge.", "The film doesn't go back once this defect is undone, so its changes include a lasting rearrangement."], "nuclei": [{"nucleus": "²H of atom 150", "is": "a hydroxyl's H", "neighbours_(and_how_many_O_each_metal_has)": "nearest O at 0.986 and 1.80 Å; its O has Zn at 2.02 Å (4 O), In at 2.21 Å (6 O), In at 2.42 Å (5 O)", "C_Q_MHz": {"r²SCAN": 0.232, "LAK": 0.231, "HSE06": 0.234}, "η": {"r²SCAN": 0.03, "LAK": 0.03, "HSE06": 0.03}}, {"nucleus": "¹⁷O of atom 120", "is": "a hydroxyl's O", "neighbours_(and_how_many_O_each_metal_has)": "Zn at 2.02 Å (4 O), In at 2.21 Å (6 O), In at 2.42 Å (5 O); H at 0.986 Å", "from_the_defect_Å": 0.99, "in_the_perfect_film": "Zn at 1.96 Å (4 O), In at 2.13 Å (5 O), In at 2.20 Å (6 O), Zn at 2.23 Å (5 O)", "moved_from_there_Å": 0.51, "in_the_perfect_film_in_r²SCAN": {"C_Q_MHz": 4.24, "η": 0.07}, "C_Q_MHz": {"r²SCAN": -5.05, "LAK": -5.33, "HSE06": -5.16}, "η": {"r²SCAN": 0.51, "LAK": 0.48, "HSE06": 0.53}}, {"nucleus": "⁶⁷Zn of atom 26", "is": "a metal with a share of the trapped electrons", "neighbours": "O at 1.95 and 1.95 Å; nearest metal In at 2.60 Å", "from_the_defect_Å": 4.07, "in_the_perfect_film": "O at 1.99, 2.00, 2.04 and 2.11 Å; nearest metal Zn at 2.66 Å", "moved_from_there_Å": 1.25, "s_electrons_gained_in_r²SCAN": 0.15, "in_the_perfect_film_in_r²SCAN": {"C_Q_MHz": 34.0, "η": 0.32}, "C_Q_MHz": {"r²SCAN": 38.4, "LAK": 39.9, "HSE06": 40.4}, "η": {"r²SCAN": 0.48, "LAK": 0.42, "HSE06": 0.42}}, {"nucleus": "¹¹⁵In of atom 3", "is": "a metal with a share of the trapped electrons", "neighbours": "O at 2.13, 2.20, 2.24, 2.39 and 2.42 Å; nearest metal Zn at 2.60 Å", "from_the_defect_Å": 3.0, "in_the_perfect_film": "O at 2.08, 2.12, 2.13, 2.21 and 2.24 Å; nearest metal Zn at 3.15 Å", "moved_from_there_Å": 0.14, "s_electrons_gained_in_r²SCAN": 0.1, "in_the_perfect_film_in_r²SCAN": {"C_Q_MHz": -180, "η": 0.53}, "C_Q_MHz": {"r²SCAN": -230, "LAK": -245, "HSE06": -248}, "η": {"r²SCAN": 0.37, "LAK": 0.34, "HSE06": 0.36}}], "other_atoms_within_4_Å": {"columns": "the atom (and its neighbours), its distance from the defect in Å, C_Q in MHz in the perfect film in r²SCAN, the same here in r²SCAN, LAK and HSE06, and η here in r²SCAN", "rows": ["O 125 (Zn4) 1.80 -2.35 -2.22 -2.16 -2.25 0.42", "Zn 52 (4 O) 2.49 -23.5 -20.6 -21.1 -21.7 0.81", "Zn 65 (4 O) 2.51 12.3 20.6 21.0 21.0 0.86", "Zn 40 (4 O, was 5 O) 2.55 13.5 33.8 34.6 34.2 0.63", "Zn 20 (4 O) 2.75 10.5 11.6 11.8 11.9 0.12", "O 78 (InZn3) 2.78 -1.92 1.70 1.62 1.82 0.24", "In 11 (6 O) 2.92 -184 -145 -143 -153 0.62", "O 79 (In2Zn2) 2.95 -2.67 -2.74 -2.57 -2.92 0.60", "O 138 (Zn4) 3.11 2.45 2.82 2.67 2.92 0.45", "Zn 33 (4 O) 3.21 7.2 7.9 7.9 7.8 0.86", "O 143 (In2Zn3) 3.36 1.08 -1.69 -1.65 -1.74 0.86", "O 89 (Zn4) 3.44 2.14 2.03 -1.96 -2.09 1.00", "O 98 (Zn4) 3.46 -0.97 -0.73 -0.72 -0.74 0.71", "O 91 (In2Zn2) 3.59 2.24 2.75 2.60 2.90 0.34", "Zn 61 (4 O) 3.62 23.1 24.2 24.7 24.5 0.23", "O 101 (In2Zn3) 3.66 -0.98 -0.93 -0.92 -0.97 0.68", "Zn 15 (4 O) 3.70 -24.7 -23.2 -23.5 -24.0 0.53", "Zn 47 (4 O) 3.71 14.7 14.9 15.2 15.2 0.70", "O 147 (In2Zn2) 3.73 2.25 2.12 2.00 2.26 0.37", "In 1 (4 O) 3.79 -209 -204 -203 -216 0.62", "O 121 (Zn4) 3.84 -3.44 2.98 2.81 3.06 0.52", "Zn 68 (4 O) 3.87 -17.8 -19.6 -19.9 -20.5 0.70", "O 141 (In3Zn) 3.88 2.30 2.53 2.34 2.73 0.95", "O 93 (Zn4) 3.98 -1.61 -1.71 -1.67 -1.72 0.62"]}, "run_times": ["r²SCAN ground state, with core levels and field gradients, in VASP, 2 runs (150 to 151 atoms): 380 to 492 s each on 16 vCPUs (AMD EPYC, Intel Xeon).", "LAK ground state, with core levels and field gradients, in VASP (151 atoms): 387 s on 16 vCPUs (Intel Xeon).", "HSE06 ground state, with core levels and field gradients, in VASP (151 atoms): 1,910 s on 16 vCPUs (Intel Xeon)."]}